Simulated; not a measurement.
{"title": "The residual resistivity of TiN (rock salt) with vacancies on sites of N, 12.0 for each 100 of all its sites, which is 24% of its N sites", "composition, at.%": {"Ti": 56.8, "N": 43.2}, "the perfect crystal": "TiN (rock salt), Fm-3m (225)", "series": ["The residual resistivity of TiN (rock salt) with vacancies on sites of N", "The residual resistivity of TiN (rock salt) with defects, about 12 for each 100 of all the crystal's sites", "The residual resistivity of nitrides with vacancies on sites of N, about 12 for each 100 of all the crystal's sites"], "method": "The Kubo–Greenwood formula, summed by our own script on the levels and velocities of plane-wave PAW DFT in VASP 6.6.1, in r²SCAN, PBEsol and LDA, all on structures that PBEsol relaxed at 520 eV on 2×2×2 k-points. Each method has one self-consistent run on each cell, on 8 other inequivalent k-points, at 400 eV, with a Gaussian smearing of 0.1 eV and the PBE PAW datasets N and Ti_pv. The runs have no spin, and no moments were tried. A periodic cell conducts perfectly by itself, so each one's conductivity, as a mean over directions, was summed with an added scattering rate η of 0.1 to 0.5 eV (a Lorentzian's half width), and fitted to 1/(ρ + aη) + cη. The result is the cells' mean ρ, and the extrapolation is our own. The atoms are at rest, so it leaves out phonons, as well as grain boundaries, surfaces, spin–orbit coupling and localisation beyond the cell.", "structures found by": "Three supercells of different shapes each had 104 Ti and 104 N sites. In each, 25 random N atoms were taken out. Each cell was shaken and relaxed on the learned potential PET-MAD, and PBEsol then relaxed its atoms and its cell. The disorder is frozen in, and wasn't annealed. We didn't calculate whether the crystal would hold so much, or would hold it in this form, so a real film may instead have other defects, clusters or a second phase.", "our tests": "We compared about 680 of our results with about 3 defects for each 100 sites, in PBEsol, with the dilute limit by another method and program, which they needn't match exactly. In hosts with ample carriers, about 530 defects with no spin gave a median of 0.99 times that limit, with four fifths between 0.78 and 1.22 times, and all between 0.3 and 2.5. Another 70 weak scatterers, whose limit is under 5 µΩ·cm, gave 0.8 to 2.3 times, and 34 that were run with spin 0.2 to 1.9. In semimetals and other hosts with few carriers, 46 gave 0.1 to 3.3 times. That leaves out the cases that we call unresolved and ten whose guests lay in another place, and no larger amount was compared. The functionals share these errors, so their spread is no bound on them.", "lab check": "This method narrowly passed its lab check on crystals. r²SCAN (or PBEsol, for three with moments) was off by a factor of 1.32 on average, where our limit for passing is 1.35, against the measured residual resistivities of 21 crystals with 2 to 26% of vacancies or solutes. It gave 0.6 to 1.3 times the measured value, but 3.5 times for one nitride whose perfect crystal is unstable. It put in the right order all ten pairs that differ only in amount, and whose measured values differ by over 20%. None had interstitials or exchanged atoms, and none was of NiAl, TiN, Ru, Mo, Rh or Ir.", "results": {"r²SCAN": {"the residual resistivity, in µΩ·cm": 141, "the same from each cell alone, µΩ·cm": [134, 138, 152], "the same from η of 0.2 to 0.6 eV, µΩ·cm": 142, "the same for the perfect crystal, which should give zero, µΩ·cm": 0.2, "states at the Fermi level, per eV and atom": 0.47, "the perfect crystal's states there": 0.41}, "PBEsol": {"the residual resistivity, in µΩ·cm": 140, "the same from each cell alone, µΩ·cm": [133, 137, 150], "the same from η of 0.2 to 0.6 eV, µΩ·cm": 141, "the same for the perfect crystal, which should give zero, µΩ·cm": 0.2, "states at the Fermi level, per eV and atom": 0.49, "the perfect crystal's states there": 0.42}, "LDA": {"the residual resistivity, in µΩ·cm": 140, "the same from each cell alone, µΩ·cm": [134, 137, 150], "the same from η of 0.2 to 0.6 eV, µΩ·cm": 141, "the same for the perfect crystal, which should give zero, µΩ·cm": 0.2, "states at the Fermi level, per eV and atom": 0.5, "the perfect crystal's states there": 0.42}}, "the methods' range, as % of their mean": 1, "the resistivity over the number of defects for each 100 of all the sites, µΩ·cm": {"r²SCAN": 12, "PBEsol": 12, "LDA": 12}, "each element's rough share of the states at the Fermi level within the atoms' spheres, in r²SCAN, %": {"Ti": 94, "N": 6}, "the relaxed cells, in PBEsol": {"density, g/cm³": 5.24, "the perfect crystal's density, g/cm³": 5.51, "swelling over the perfect crystal with as many sites, % by volume (unsure by 0.5 points or more)": -0.7, "the largest principal strain of any cell against the perfect crystal, at equal volumes, % (unsure by up to 2 points)": 0.3, "rms move of the atoms from their sites, Å": 0.06, "shortest and typical distance from an atom of the first element to the nearest of the second, Å": {"N–N": [2.93, 2.95], "N–Ti": [2.0, 2.03], "Ti–Ti": [2.8, 2.87]}}, "the first cell": {"vectors, Å": [[6.293, -8.385, 6.302], [-10.495, -6.295, -0.003], [4.196, -6.297, -10.515]], "atoms, Å": [["N", -2.09, -16.76, -4.2], ["N", -2.09, -8.4, -8.42], ["N", 6.31, -14.67, -2.13], ["N", 2.09, -10.49, -6.32], ["N", 4.18, -8.38, -6.28], ["N", -4.19, -12.6, -6.31], ["N", 2.08, -12.6, -4.21], ["N", 4.2, -10.48, -4.21], ["N", -4.19, -14.69, -4.2], ["N", 2.05, -14.68, -2.12], ["N", 4.2, -12.58, -2.1], ["N", -4.2, -8.39, -6.3], ["N", 4.19, -14.67, 0.01], ["N", 6.3, -12.53, -0.02], ["N", -2.1, -10.5, -6.33], ["N", 0.0, -8.4, -6.32], ["N", 2.1, -6.3, -6.3], ["N", -6.32, -10.47, -6.33], ["N", -2.09, -12.6, -4.2], ["N", -0.01, -10.47, -4.21], ["N", -4.22, -10.5, -4.21], ["N", 2.08, -10.47, -2.12], ["N", 4.2, -8.39, -2.11], ["N", -4.21, -12.58, -2.12], ["N", -0.02, -14.68, -0.03], ["N", 2.11, -12.55, 0.01], ["N", -4.18, -14.74, -0.02], ["N", -4.18, -6.29, -4.22], ["N", -2.11, -14.7, 2.09], ["N", 0.0, -6.28, -4.21], ["N", 2.09, -4.2, -4.21], ["N", -6.3, -8.41, -4.22], ["N", -2.11, -10.47, -2.12], ["N", 2.1, -6.3, -2.12], ["N", -2.1, -12.6, -0.02], ["N", -0.01, -10.49, -0.02], ["N", 2.11, -8.41, 0.0], ["N", 4.19, -6.3, -0.01], ["N", -4.2, -10.5, -0.01], ["N", 0.02, -12.58, 2.1], ["N", 4.2, -8.42, 2.09], ["N", -4.19, -12.59, 2.1], ["N", -6.3, -6.29, -2.09], ["N", 2.1, -12.58, 4.2], ["N", 4.21, -10.51, 4.2], ["N", -4.2, -14.68, 4.21], ["N", -4.2, -8.4, -2.1], ["N", -2.08, -6.28, -2.12], ["N", -8.4, -8.4, -2.1], ["N", -2.13, -8.38, 0.0], ["N", 0.0, -6.3, -0.01], ["N", 2.1, -4.2, -0.01], ["N", -6.3, -8.37, 0.0], ["N", -2.12, -10.48, 2.1], ["N", 0.0, -8.4, 2.1], ["N", 2.09, -6.29, 2.1], ["N", -6.3, -10.46, 2.1], ["N", -2.09, -12.59, 4.2], ["N", 0.01, -10.49, 4.2], ["N", 2.1, -8.4, 4.21], ["N", 4.19, -6.29, 4.21], ["N", 0.0, -16.77, -6.31], ["N", -6.29, -4.23, 0.01], ["N", 0.0, -18.87, -4.2], ["N", -2.13, -4.22, 0.01], ["N", 0.0, -2.09, 0.01], ["N", -2.14, -6.29, 2.09], ["N", -0.01, -4.2, 2.1], ["N", -4.18, -14.68, -8.41], ["N", 2.08, -14.69, -6.32], ["N", 4.19, -12.59, -6.31], ["N", 6.3, -10.49, -6.31], ["N", 2.07, -16.76, -4.21], ["N", 4.21, -14.69, -4.22], ["N", 6.31, -12.58, -4.18], ["N", 2.08, -8.4, -8.43], ["N", 4.19, -6.28, -8.41], ["N", -4.2, -10.5, -8.41], ["N", -0.02, -12.6, -6.32], ["Ti", 6.32, -12.6, -6.28], ["Ti", 2.1, -18.81, -4.21], ["Ti", 4.12, -16.82, -4.21], ["Ti", 6.23, -14.59, -4.22], ["Ti", 8.4, -12.48, -4.25], ["Ti", 0.02, -12.65, -8.36], ["Ti", 2.13, -10.49, -8.42], ["Ti", 4.21, -8.37, -8.44], ["Ti", -2.08, -16.82, -6.32], ["Ti", 0.03, -14.68, -6.35], ["Ti", 2.04, -12.59, -6.33], ["Ti", 4.18, -10.49, -6.3], ["Ti", -0.02, -16.82, -4.26], ["Ti", 2.18, -14.67, -4.2], ["Ti", 4.2, -12.55, -4.21], ["Ti", 6.34, -10.48, -4.28], ["Ti", 0.04, -18.94, -2.12], ["Ti", 2.16, -16.78, -2.12], ["Ti", 4.18, -14.68, -2.1], ["Ti", 6.25, -12.63, -2.1], ["Ti", -4.25, -12.61, -8.35], ["Ti", -2.14, -10.45, -8.44], ["Ti", 0.0, -8.31, -8.36], ["Ti", 2.09, -6.37, -8.36], ["Ti", -4.28, -14.67, -6.3], ["Ti", -2.08, -12.55, -6.25], ["Ti", 0.0, -10.5, -6.23], ["Ti", 2.11, -8.4, -6.39], ["Ti", 4.18, -6.28, -6.36], ["Ti", -2.13, -14.71, -4.14], ["Ti", -0.01, -12.56, -4.27], ["Ti", 2.07, -10.56, -4.2], ["Ti", 4.28, -8.46, -4.2], ["Ti", -2.05, -16.74, -2.13], ["Ti", 0.01, -14.73, -2.05], ["Ti", 2.16, -12.57, -2.09], ["Ti", 4.12, -10.47, -2.19], ["Ti", 0.05, -16.77, 0.01], ["Ti", 2.08, -14.64, -0.01], ["Ti", 4.2, -12.6, -0.06], ["Ti", 6.33, -10.49, -0.04], ["Ti", -4.21, -10.51, -6.31], ["Ti", -2.11, -8.41, -6.38], ["Ti", 0.0, -6.26, -6.3], ["Ti", 2.11, -4.23, -6.26], ["Ti", -4.12, -12.59, -4.21], ["Ti", -2.1, -10.55, -4.2], ["Ti", -0.01, -8.38, -4.29], ["Ti", 2.03, -6.23, -4.17], ["Ti", -4.27, -14.65, -2.1], ["Ti", -2.14, -12.53, -2.1], ["Ti", -0.01, -10.42, -2.13], ["Ti", 2.18, -8.39, -2.04], ["Ti", 4.19, -6.36, -2.06], ["Ti", -2.1, -14.64, 0.06], ["Ti", 0.0, -12.58, 0.05], ["Ti", 2.0, -10.5, -0.09], ["Ti", 4.21, -8.36, 0.01], ["Ti", -2.05, -16.8, 2.2], ["Ti", -0.02, -14.7, 2.06], ["Ti", 2.05, -12.61, 2.08], ["Ti", 4.24, -10.49, 2.14], ["Ti", -6.3, -10.43, -4.3], ["Ti", -4.27, -8.4, -4.19], ["Ti", -2.06, -6.31, -4.18], ["Ti", 0.04, -4.2, -4.3], ["Ti", -4.14, -10.49, -2.12], ["Ti", -2.18, -8.37, -2.03], ["Ti", -0.01, -6.33, -2.13], ["Ti", 2.1, -4.2, -2.11], ["Ti", -4.19, -12.61, -0.05], ["Ti", -2.09, -10.48, -0.02], ["Ti", 0.01, -8.4, 0.08], ["Ti", 2.07, -6.29, -0.06], ["Ti", -4.2, -14.63, 2.07], ["Ti", -2.08, -12.58, 2.1], ["Ti", -0.09, -10.48, 2.1], ["Ti", 2.1, -8.34, 2.09], ["Ti", 4.19, -6.3, 2.1], ["Ti", -2.13, -14.69, 4.1], ["Ti", 0.04, -12.59, 4.24], ["Ti", 2.13, -10.48, 4.2], ["Ti", 4.19, -8.44, 4.12], ["Ti", -6.29, -8.3, -2.05], ["Ti", -4.16, -6.29, -2.2], ["Ti", -2.18, -4.19, -2.04], ["Ti", -0.01, -2.02, -2.01], ["Ti", -6.29, -10.47, 0.08], ["Ti", -4.22, -8.45, -0.07], ["Ti", -2.01, -6.29, -0.03], ["Ti", -0.01, -4.21, 0.06], ["Ti", -4.2, -10.57, 2.1], ["Ti", -2.04, -8.38, 2.07], ["Ti", -0.03, -6.31, 2.1], ["Ti", 2.11, -4.17, 2.11], ["Ti", -4.22, -12.6, 4.25], ["Ti", -2.13, -10.48, 4.21], ["Ti", 0.01, -8.41, 4.18], ["Ti", -8.38, -8.47, -0.03], ["Ti", -6.25, -6.29, -0.02], ["Ti", -4.22, -4.22, -0.03], ["Ti", -2.06, -2.19, -0.01], ["Ti", 10.46, -14.66, -4.2], ["Ti", -6.33, -8.4, 2.01]]}, "run_times": ["relaxations with the learned potential PET-MAD, and not DFT, 4 runs (183 to 208 atoms): 31 to 78 s each on 4 vCPUs (AMD EPYC).", "PBEsol relaxation, in VASP, 4 runs (183 to 208 atoms): 1,105 to 1,958 s each on 32 vCPUs (AMD EPYC, Intel Xeon).", "r²SCAN single point with optical matrix elements, in VASP, 6 runs (183 to 208 atoms): 2,022 to 2,733 s each on 32 vCPUs (AMD EPYC, Intel Xeon).", "PBEsol single point with optical matrix elements, in VASP, 6 runs (183 to 208 atoms): 1,617 to 2,740 s each on 32 vCPUs (AMD EPYC).", "LDA single point with optical matrix elements, in VASP, 6 runs (183 to 208 atoms): 1,222 to 2,347 s each on 32 vCPUs (AMD EPYC)."]}